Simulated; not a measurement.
{"formula": "Eu2NiH6", "space_group": "I4/mmm", "property": "magnetic ground state among collinear orders", "method": {"name": "r²SCAN", "program": "dft", "known_error": "On compounds whose moments are Eu's in our tests, it told rightly whether a magnet has a net moment or is an antiferromagnet in 40 of 65, gave a net moment to 25 of the 51 antiferromagnets, and gave moments to all 6 that have no magnetic order. Its competing phases and elements may have used any of our builds. Put on one zero, their energies agreed within 0.13 meV per atom in nine of ten, but about one magnetic run in fifty ended in another state."}, "notes": ["The moments are spins alone, and a site's is that within a sphere whose radius is about 0.4 of its atom's shortest bond.", "The polarisation is averaged over about 0.1 eV.", "Eu's filled 4f levels lie too high, and can add states of one spin at the Fermi level, so the polarisation may be far too large.", "r²SCAN puts Eu's filled 4f levels too high, which narrows the gap of a compound of divalent Eu or closes it, and its volume can be 5% too small.", "In our tests r²SCAN made most magnetic metals' net moments too large, a few by over half. A weak moment can be several times too large, and even a large one may not be real."], "caution": "Some of these results are doubtful; see the notes after them.", "structure": {"cell": {"a": 3.641, "c": 13.509}, "sites": [["Eu", "4e", 0, 0, 0.3587], ["Ni", "2a", 0, 0, 0], ["H", "4c", 0, 0.5, 0], ["H", "4d", 0, 0.5, 0.25], ["H", "4e", 0, 0, 0.116]], "relaxed_in": "r²SCAN", "starting_structure": "a calculated one, made by putting other elements into a structure from the Materials Project or the Crystallography Open Database and relaxing it with the learned potential PET-OMat"}, "values": {"magnetic_order": "ferromagnetic", "kind_of_order_is_decided_in_this_method": true, "net_moment_μB_per_formula_unit": 13.79, "magnetisation_T": 1.79, "site_moments_μB": {"Eu": 6.5, "Ni": 0.15}, "spin_polarisation_at_fermi_level_percent": 82, "list_of_orders": [{"order": "parallel spins", "energy_meV_per_magnetic_atom": 0}, {"order": "spins opposed in none of the Eu–Eu pairs at 3.64 Å, none at 3.83 Å and all at 3.90 Å", "energy_meV_per_magnetic_atom": 8.7}, {"order": "spins opposed in half of the Eu–Eu pairs at 3.64 Å, none at 3.83 Å and half at 3.90 Å", "energy_meV_per_magnetic_atom": 10.3}, {"order": "spins opposed in half of the Eu–Eu pairs at 3.64 Å, all at 3.83 Å and half at 3.90 Å", "energy_meV_per_magnetic_atom": 12.4}, {"order": "spins opposed in all of the Eu–Eu pairs at 3.64 Å, none at 3.83 Å and half at 3.90 Å", "energy_meV_per_magnetic_atom": 17.9}]}, "ground_state": {"method": "r²SCAN", "program": "dft", "energy_above_hull_meV_per_atom": 0}, "notes_on_the_results": {"notes": ["By their coarse meshes of k-points, the list's energies can be several meV off.", "This is the lowest state found from nine collinear starts. The list's distances and energies, per Eu, are from rougher runs with fewer k-points, on the structure relaxed from parallel spins. With the two compared states relaxed and with the full k-points, the best other state lies 7.2 meV per Eu higher."]}}